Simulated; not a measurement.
{"formula": "Ca3Ir4Si4", "space_group": "Immm", "property": "plasma frequency and Fermi velocity", "method": {"name": "r²SCAN", "program": "The DFT code and BoltzTraP2 26.3.1", "known_error": "In our tests on 28 metals, its plasma frequencies missed the measured ones by 13% in the median and were mostly too high, most of all in the magnets Fe and FeSn, at 1.7 and 2.6 times the measured."}, "notes": ["BoltzTraP2 interpolated the bands from 1296 irreducible k-points. The sums over the Fermi surface are at 300 K, without spin–orbit coupling. The plasma frequency is Drude's, unscreened. All electrons are taken to have one mean free path λ, which isn't calculated. Correlations that make electrons heavier are left out."], "values": {"plasma_frequency_eV": 3.59, "rms_fermi_velocity_1e5_m_per_s": 4.92, "resistivity_times_mean_free_path_1e-16_ohm_m2": 20.5, "lowest_plasma_frequency_eV": 2.32, "highest_plasma_frequency_eV": 4.97, "resistivity_times_mean_free_path_along_best_axis_1e-16_ohm_m2": 12.4, "resistivity_times_mean_free_path_along_worst_axis_1e-16_ohm_m2": 48.8}, "structure": {"cell": {"a": 3.982, "b": 4.212, "c": 24.267}, "sites": [["Ca", "2a", 0, 0, 0], ["Ca", "4j", 0.5, 0, 0.1445], ["Ir", "4i", 0, 0, 0.2491], ["Ir", "4j", 0.5, 0, 0.4003], ["Si", "4i", 0, 0, 0.4503], ["Si", "4j", 0.5, 0, 0.3017]], "relaxed_in": "r²SCAN", "starting_structure": "a calculated one from the Alexandria database"}, "ground_state": {"method": "r²SCAN", "program": "dft", "energy_above_hull_meV_per_atom": 75, "magnetic_order": "none"}, "notes_on_the_results": {"notes": ["The plasma frequency is 4.97 eV along a, 2.93 along b and 2.32 along c, with a root mean square of 3.59. On their own k-mesh, these sums have 0.38 states per eV and atom at the Fermi level.", "The resistivity times λ is 12.4 × 10⁻¹⁶ Ω m² along a, 22.1 along b and 48.8 along c, with a harmonic mean of 20.5.", "The remaining notes are on the crystal's structure and ground state.", "The crystal lies 75 meV per atom above another structure of this formula, a measured one (COD 1532208) in space group I-43m."]}, "run_times": {"this_property": ["r²SCAN single point with band energies, 7 runs (11 atoms, 240 k-points): from 10 s (bands at 86 k-points) to 27 s (bands at 1,296 k-points) on 16 vCPUs, summing to 1.9 min.", "BoltzTraP2, band interpolation and Boltzmann transport, 4 runs (11 atoms, 8 bands): from 4 s (86 irreducible k-points) to 13 s (1,296 irreducible k-points) on 4 vCPUs (AMD EPYC), summing to 27 s.", "Together these used 32 vCPU-minutes."]}}